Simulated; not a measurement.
{"formula": "Ti2CoGa2", "space_group": "I4_1/amd", "property": "relaxed structure and formation energy", "method": {"name": "r²SCAN", "program": "dft", "known_error": "On alloys and other crystals with few anions or none in our tests, it missed measured formation enthalpies by 0.05 eV per atom and volumes by 1.5% on average. Its competing phases and elements may have used any of our builds. Put on one zero, their energies agreed within 0.13 meV per atom in nine of ten, but about one magnetic run in fifty ended in another state."}, "notes": ["A learned potential took the relaxation's first steps, and DFT finished it. No distortion of lower symmetry was looked for, except any that an order of spins or orbitals brings, so the crystal may be unstable against one.", "The hull is built from a list of measured and predicted phases of these elements, in the same method. Most of those were relaxed by a learned potential and then loosely by DFT, which in a few left the potential's cell as it was.", "In our tests the cohesive energies of 22 transition metals missed by 0.4 eV per atom on average, and a compound carries its elements' errors in proportion.", "The states at the Fermi level are averaged over about 0.1 eV.", "The formation energy is relative to ω-Ti (lower in r²SCAN than its usual form), ferromagnetic fcc Co (lower in r²SCAN than its usual form) and α-Ga.", "Our list of phases has no other structure of this formula, so none was compared.", "r²SCAN puts the magnetic metals Cr, Fe and Co too low in energy beside many of their compounds, so one that has been made can seem unstable, most of all where that element is among its competing phases. In our tests, the formation energies of CoSb, Co₂P, Zr₂Co, HfCo₂, FeGe, FeSi and Cr₃Si lay about 0.1 to 0.2 eV per atom above measured ones, but those of Pt's alloys with Cr or Fe (CrPt₃, FePt, FePt₃ and Fe₃Pt) lay about as far below."], "caution": "Some of these results are doubtful; see the notes after them.", "structure": {"origin_choice": 2, "cell": {"a": 4.09, "c": 18.023}, "sites": [["Ti", "8e", 0, 0.25, 0.0537], ["Co", "4a", 0, 0.75, 0.125], ["Ga", "8e", 0, 0.25, 0.2021]], "relaxed_in": "r²SCAN", "before_relaxation": {"source": "a calculated one from the Alexandria database", "space_group": "I4_1/amd", "origin_choice": 2, "cell": {"a": 4.118, "c": 18.144}, "sites": [["Ti", "8e", 0, 0.25, 0.0534], ["Co", "4a", 0, 0.75, 0.125], ["Ga", "8e", 0, 0.25, 0.2018]]}}, "values": {"formation_energy_eV_per_atom": -0.455, "energy_above_hull_meV_per_atom": 65, "cohesive_energy_eV_per_atom": 4.41, "band_gap_eV": 0.0, "states_at_fermi_level_per_eV_per_atom": 0.48, "unenhanced_sommerfeld_coefficient_mJ_per_K2_per_mol_of_atoms": 1.14, "density_g_per_cm3": 6.48, "volume_Å3_per_atom": 15.07, "magnetic_order": "ferromagnetic", "kind_of_order_is_decided_in_this_method": true, "net_moment_μB_per_formula_unit": 0.63, "dimensions_of_bonding": 3, "is_polar": false, "nearest_neighbours_Å": {"Ti–Co": 2.42, "Co–Ga": 2.47}, "neighbours": {"Ti": "2 Co at 2.42 Å (116° apart), 7 Ga (1 at 2.67, 2 at 2.74 and 4 at 2.89 Å) and 2 Ti at 2.82 Å", "Co": "4 Ti at 2.42 Å and 4 Ga at 2.47 Å", "Ga": "2 Co at 2.47 Å, 7 Ti (1 at 2.67, 2 at 2.74 and 4 at 2.89 Å) and 2 Ga at 2.68 Å"}, "lowest_mixture_of_other_formulas": [{"formula": "TiGa", "space_group": "P4/mmm", "share_of_atoms": 0.6, "formation_energy_eV_per_atom": -0.527, "structure_is_from": "the Materials Project"}, {"formula": "Co2TiGa", "space_group": "Fm-3m", "share_of_atoms": 0.4, "formation_energy_eV_per_atom": -0.509, "structure_is_from": "the Materials Project"}], "energy_above_that_mixture_meV_per_atom": 65}, "notes_on_the_results": {"notes": ["DFT often gives a metal weak moments that the real one lacks, so this one's may not be real."]}, "run_times": {"relaxation_and_ground_state": ["The learned potential PET-OMat, first guess at the structure, which DFT may not use (10 atoms): 10 s on 4 vCPUs (AMD EPYC).", "r²SCAN single point, 8 runs (10 atoms): from 12 s (400 k-points, light settings) to 47 s (400 k-points, spin-polarised, light settings) on 4 vCPUs (AMD EPYC), summing to 3.6 min.", "r²SCAN single point, 3 runs (spin-polarised, light settings): from 17 s (10 atoms, 400 k-points) to 48 s (20 atoms, 288 k-points) on 16 vCPUs (AMD EPYC), summing to 1.8 min.", "r²SCAN relaxation, 2 runs (10 atoms): 9 s (576 k-points, 4 steps) and 13 s (243 k-points, spin-polarised, 5 steps) on 16 vCPUs (AMD EPYC).", "r²SCAN single point with band energies (10 atoms, 576 k-points, bands at 157 k-points, spin-polarised): 18 s on 16 vCPUs (AMD EPYC).", "Together these used 54 vCPU-minutes."]}}